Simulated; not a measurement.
{"formula": "Cs2ZnCl4", "space_group": "Pnma", "property": "lattice thermal conductivity", "of": {"temperature_K": 600}, "method": {"name": "the phonons' Boltzmann equation with three-phonon, four-phonon and isotope scattering, and wave-like tunnelling between branches, on forces from r²SCAN+rVV10", "program": "The DFT code, phono3py 4.13 and FourPhonon 1.3, with our own scripts for the force constants", "known_error": "In our tests near 300 K, some in PBEsol, crystals that were too anharmonic for this method or had imaginary modes came out at 0.3 to 4 times the measured value."}, "notes": ["The crystal is taken as perfectly ordered, and any mixing of its elements on one kind of site, as in a solid solution, would usually lower the conductivity, and greatly if their masses differ widely.", "An element's sites are numbered in the order in which the structure lists them.", "Wavevectors q are in the reciprocal axes of the conventional cell.", "The remaining notes are on the crystal's structure and ground state.", "The gap of a halide in r²SCAN+rVV10 is typically 25 to 35% too narrow, by our tests."], "caution": "Some of these results are doubtful; see the notes after them.", "values": {"conductivity_W_per_m_K": null}, "structure": {"cell": {"a": 9.736, "b": 7.266, "c": 12.682}, "sites": [["Cs", "4c", 0.0255, 0.25, 0.1695], ["Cs", "4c", 0.3592, 0.25, 0.8978], ["Zn", "4c", 0.2613, 0.25, 0.5793], ["Cl", "4c", 0.1891, 0.25, 0.41], ["Cl", "4c", 0.4914, 0.25, 0.6046], ["Cl", "8d", 0.1699, -0.0028, 0.6544]], "relaxed_in": "r²SCAN+rVV10", "starting_structure": "a calculated one from the Materials Project"}, "ground_state": {"method": "r²SCAN+rVV10", "program": "dft", "energy_above_hull_meV_per_atom": 0, "magnetic_order": "none"}, "notes_on_the_results": {"notes": ["The conductivity isn't settled, since in displacements as large as thermal motion's at 600 K the cubic forces are 42.5% of the harmonic ones, and we trust force constants of the lattice at rest only up to 30%. The fitted force constants give no imaginary phonon.", "Its phonons' widths are on average 41.7% of their frequencies, counting none as over 100%, where we trust this perturbation theory only up to 8%. Without four-phonon scattering, whose calculated rates are unsure once they are so high, the mean width would be 15.8%. The solution itself came to 0.20 W/(m K), as a mean over directions. That and the figures below may be far off, and count as no values. In our tests, crystals that were too anharmonic mostly came out at 0.4 to 0.9 times their measured conductivities, but CuI at 4 times. The force constants were fitted to the forces in 50 randomly displaced supercells, with Born charges found by perturbation theory with r²SCAN.", "By direction, the solution came to 0.20 W/(m K) along a, 0.20 along b and 0.19 along c.", "The heat capacity is 1.28 MJ/(m³ K). In displacements as large as classical thermal motion's, the cubic forces are 42% of the harmonic ones. The strongest bonds set that figure, which says little of a loosely held atom. Over all the modes, most of which carry little heat, the phonons' widths are on average 41.7% of their frequencies, and would be 15.8% without four-phonon scattering. Four-phonon collisions make 43% of the scattering of those that carry the heat.", "Half of the heat is carried by phonons below 19 cm⁻¹, and nine tenths below 69, in a spectrum that reaches 318 and whose widest gap runs from 160 to 279. Half is carried by free paths of over 2.6 nm, in modes that hold 0.40% of the heat capacity. Half is carried by phonons that are faster than 1.4 km/s, and half by those that live longer than 1.5 ps. These medians follow whichever modes still carry the heat, so more scattering can raise them.", "By frequency, in steps of 20 cm⁻¹ from zero, the shares of the heat are 53, 29, 7, 3, 2, 1 and 2%, with 4% above 140. By branch, counted from the lowest at each wavevector, the first 6 carry 24, 32, 15, 2, 2 and 1%, and the other 78 together 23%.", "These are the 8 modes with the largest shares of the heat on this mesh of 175 wavevectors, each with its number of equivalent wavevectors, its frequency, speed and lifetime, and their joint share: branch 2 at q = (0, 1/7, 0), ×2, 10 cm⁻¹, 1.5 km/s, 8.0 ps, 4.6%; branch 2 at q = (0, 0, 1/5), ×2, 8 cm⁻¹, 1.4 km/s, 12 ps, 4.5%; branch 1 at q = (0, 1/7, 1/5), ×4, 12 cm⁻¹, 1.4 km/s, 5.1 ps, 4.4%; branch 2 at q = (1/5, 0, 0), ×2, 10 cm⁻¹, 1.4 km/s, 7.2 ps, 4.1%; branch 1 at q = (1/5, 0, 0), ×2, 10 cm⁻¹, 1.4 km/s, 7.3 ps, 3.8%; branch 3 at q = (0, 1/7, 0), ×2, 19 cm⁻¹, 2.5 km/s, 2.2 ps, 3.6%; branch 3 at q = (1/5, 0, 1/5), ×4, 24 cm⁻¹, 2.4 km/s, 1.5 ps, 3.4%; branch 2 at q = (1/5, 1/7, 1/5), ×8, 17 cm⁻¹, 1.5 km/s, 1.9 ps, 3.3%. The modes nearest Γ also stand for the longer waves that the mesh misses, so their shares, and those of the lowest frequencies, depend on the mesh. The four-phonon rates are sampled at random, so the lifetime and share of a mode that is scattered mostly that way can be far off.", "It would be 23% higher without four-phonon scattering, the same with one isotope of each element, and the same by relaxation times, which treat every collision as resisting the flow. Tunnelling between modes gives 79% of it, or 0.15 W/(m K), which is left out of the shares of the heat above. Our own correction for the longest sound waves, which phono3py's mesh samples poorly, gives 4% of the conductivity. In grains of 100 nm, whose walls scatter every phonon, it is 0.19 W/(m K), or 95% as much. That includes 0.15 W/(m K) of tunnelling, which was calculated again with the walls' scattering added to the modes' widths. Of the heat in those grains, tunnelling aside, half is carried below 20 cm⁻¹ and nine tenths below 72, and the lowest three branches carry 71%. With tunnelling, the conductivity within such a grain is 0.20 W/(m K) along a, 0.20 along b and 0.18 along c. Tunnelling isn't calculated again for the mean values without four-phonon scattering and with one isotope of each element, but is held at 0.15 W/(m K).", "By the fitted force constants, the lowest optical mode at Γ is 23 cm⁻¹, with 65% of its kinetic energy on Cs (49% on Cs2 and 16% on Cs1) and 27% on Cl (15% on Cl3); and the lowest mode of the waves that double the cell, at q = (0, 0, 1/2), is 16 cm⁻¹, moving the atoms mostly along b, with 51% of its kinetic energy on Cs (28% on Cs1 and 23% on Cs2), 34% on Cl (21% on Cl3) and 15% on Zn. Under 40 cm⁻¹ the fit can be off by tens of cm⁻¹, and can hide a weak instability. A mode can be low because its atoms are heavy, so these shares needn't show which atom is held most loosely.", "At 600 K its phonons are strongly damped. Heat then also shifts their frequencies, which is left out, and can change the value by a third or more.", "A separate calculation of its harmonic spectrum, by frozen waves, found no imaginary mode at its own wavevectors.", "The remaining notes are on the crystal's structure and ground state.", "Learned potentials relaxed some other structures of this formula and put them higher, and DFT didn't calculate them, so one may still be lower."]}, "run_times": {"this_property": ["Drawing of randomly displaced supercells: 2 s on 4 vCPUs (AMD EPYC).", "r²SCAN+rVV10 single point, 54 runs: from 7 s (84 atoms, 1 k-point) to 33 s (140 atoms, 2 k-points) on 16 vCPUs (AMD EPYC), summing to 16 min.", "r²SCAN DFPT permittivity and Born charges with their ground state (28 atoms, 12 k-points, further k-points of its own for the field's response): 32 s on 16 vCPUs (AMD EPYC).", "phono3py and FourPhonon, phonon Boltzmann transport with three-phonon scattering and randomly sampled four-phonon processes, after a fit of force constants to given forces (28 atoms, 175 three-phonon q-points): 3.8 min on 16 vCPUs (AMD EPYC).", "Together these used 5.3 vCPU-hours."]}}